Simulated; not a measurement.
{"formula": "Rb2LiGa3F12", "space_group": "R-3m", "property": "spin–orbit splittings at the band edges", "method": {"name": "r²SCAN with spin–orbit coupling", "program": "dft", "known_error": "In our tests on 11 semiconductors with no atom heavier than tellurium, r²SCAN's split-off energies were typically 5% under the measured ones (in Carrier and Wei, arXiv:cond-mat/0403409), while its gaps are usually too narrow, and its spin splittings have had only one test against measurement (Sakano et al., arXiv:1205.3005)."}, "notes": ["The bands, and so the gap, were made self-consistent with spin–orbit coupling, with no atom moved.", "The crystal has an inversion, which with time reversal keeps every level twofold, so no band's spins are split.", "Coordinates of k are in the reciprocal axes of the conventional cell.", "The remaining notes are on the crystal's structure and ground state.", "The gap of a halide in r²SCAN is typically 25 to 35% too narrow, by our tests."], "caution": "The crystal's structure or ground state is in some doubt; see the notes after the results.", "structure": {"cell": {"a": 7.212, "c": 17.223}, "sites": [["Rb", "6c", 0, 0, 0.3657], ["Li", "3a", 0, 0, 0], ["Ga", "9d", 0.5, 0, 0.5], ["F", "18h", 0.1292, 0.8708, 0.1877], ["F", "18h", 0.1355, 0.8645, 0.9366]], "relaxed_in": "r²SCAN", "starting_structure": "a calculated one from the Alexandria database"}, "values": {"r²SCAN_gap_without_the_coupling_eV": 6.43, "r²SCAN_gap_with_the_coupling_eV": 6.43, "valence_top_at": "near k = (0.26, 0, 1.31)", "conduction_bottom_at": "Γ", "valence_spin_splitting_meV": 0, "valence_spin_splitting_coefficient_α_eV_Å": 0, "conduction_spin_splitting_meV": 0, "conduction_spin_splitting_coefficient_α_eV_Å": 0}, "ground_state": {"method": "r²SCAN", "program": "dft", "energy_above_hull_meV_per_atom": 8, "magnetic_order": "none"}, "notes_on_the_results": {"notes": ["Without the coupling, neither edge is a threefold level that lies clear of the other bands, so no split-off energy is given.", "The remaining notes are on the crystal's structure and ground state.", "The crystal lies 8 meV per atom above another structure of this formula, one built by analogy with a form of Rb₂LiMn₃F₁₂, in space group P-1."]}, "run_times": {"this_property": ["r²SCAN+SOC single point with band energies (18 atoms, 50 k-points, with a search for the band edges over many further k-points): 13 s on 16 vCPUs (AMD EPYC)."]}}